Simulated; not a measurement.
{"what": "the Si 2p and O 1s XPS lines at a defect", "defect": "a dangling bond on Si, backed by three Si (a centre of the Pb family)", "place": "0.9 Å into the Si from interface 2, Si(111) under SiO₂", "stack": "SiO₂ on Si(111)", "series": ["XPS lines: the dangling bonds of one stack, in a stack of SiO₂ on Si(111)"], "model": "The clean cell has 273 atoms and is 11.5 × 13.3 Å in the plane. It repeats 18 Å of Si and 12 Å of amorphous SiO₂, with no vacuum. In the plane the Si has r²SCAN's lattice constant (a = 5.444 Å). The film is one small, fully bonded network of about 2.3 g/cm³, which stands in for the glass. The channel's atoms with one, two and three bonds to O number 10, 1 and 0 at interface 1, and 10, 0 and 0 at interface 2. The cell is one of 48 networks that were annealed by switching bonds under a model of springs, with six H atoms on chosen sorts of site. The learned potential PET-MAD relaxed the lowest, and r²SCAN chose among eight for a low energy, a clean gap, a small field in the channel and a usual density. The cell was aged until 47 anneals and pushes with PET-MAD proposed nothing that r²SCAN put 0.01 eV lower. r²SCAN then relaxed its atoms and its period. A real interface has many local structures, and this is only one.", "method": "XPS binding energies by ΔSCF in VASP 6.6.1, with plane waves to 420 eV and PAW potentials, in the screened hybrid HSE06, the meta-GGA r²SCAN and the GGA PBEsol, each self-consistent. A binding energy is the total energy with one core electron taken from one atom, less the ground state's, with the atoms held. The valence electrons relax about the hole. The hole is spherical and has no spin, and the other core electrons are frozen, so there are no multiplets, spin–orbit splittings, satellites or widths. The structures were relaxed beforehand in our DFT code's HSE06. The runs have the one k-point (¼, ¼, ¼). The electron leaves the cell, and the hole's periodic images are removed by this study's own solution of Komsa and Pasquarello's model, with the layers' calculated optical permittivities. That leaves a lone hole at its nearest interface, with the thick layer on each side going on for ever, and with any layer of under 8.5 Å between them as it is. No layer has free carriers. The defect has the lowest form that a search found near its site, from starts that were built by rule or proposed by learned potentials. It's named as it was built, and its bonds show what it became. Only a few of the added and near atoms have a hole. Most near ones were picked for a bond to an added atom or for the largest change of their potential in our DFT code, so they aren't typical. Each charge has the spin that a search for lower electronic states found in our DFT code, and keeps it with the hole. Of the charges that stayed at the defect, those given are up to three that HSE06 has lowest as the Fermi level crosses the gap of Si, with the one at its top, and the neutral one of a bare O vacancy. None under −4 was tried, and those over +4 only for some impurities and added protons. The defect's own images are removed by that model too, with static permittivities, and its cell is lined up with the clean stack at the far atoms. The PAW files are H, O and Si_GW. VASP's warning from BRMIX comes once, as a charged cell's run starts from neutral atoms' densities, and is harmless there. Where mixing didn't settle, a run went on by direct minimisation, and any error from FEXCP is that first try's.", "known_errors": "Against measurements, this study's HSE06 values (r²SCAN's at metals) were off on average by 0.32 eV (28.4%) in 55 shifts of atoms at interfaces or defects (with the right sign in 50 of the 51 of 0.3 eV or more), 0.33 eV (12.1%) in 16 shifts between layers (with the right sign in 16 of the 16 of 0.3 eV or more) and 0.42 eV (42% of a typical shift of 1 eV) in 38 lines counted from another element's or from a metal's Fermi level. Our marks are 25% with nine right signs in ten for each of the first two groups, and 0.5 eV for the third. By those, the first misses. Without GeO₂'s values, whose miss led us to change Ge's PAW file, the first group was 0.29 eV (26.6%) off, and the first misses. 49 more measured values have no calculated one. A measured peak's assignment to a bonding is itself often inferred, and some were measured on another shell, as Ga's and Ge's 3d. Of the shifts in the first two groups, Si's 36 were 0.20 eV (10.8%) off; O's 12 were 0.50 eV (32.1%) off. As a test of the frozen core, HSE06's shifts between gas molecules were set against all-electron ΔSCF in PySCF: Si 2p was, on average over 5 shifts, 0.26 eV (12%) too large; O 1s was, on average over 15 shifts, 0.02 eV (1%) off. In r²SCAN, a cell of twice the area moved six shifts in three clean stacks by up to 0.04 eV (4% of a shift of 1 eV), and a 4 × 4 mesh of k-points by up to 0.01. A shift between two layers includes this model's interface dipole. Its error can only be judged from the band offsets, which have the functional's own error too. In our DFT code's HSE06 its barrier for holes from Si into amorphous SiO₂, as a mean over its interfaces, is 0.90 eV (20%) under the median of 4 laboratories' measurements. Over this study's defects the size checks average 0.02, 0.03 and 0.07 eV at charges 0, ±1 and ±2 (about 9, 3 and 6% of the initial-state changes), though far-reaching forms have none. At ±3 and ±4, where few have one, the correction for the defect's images averages 0.4 eV (25%). No higher charge has one, so those are the least sure. ", "notes": ["An unpaired electron splits the lines of the atoms that it lies on, and the values are of the mean.", "No value is given where it wasn't run, as r²SCAN's hole had drawn electrons into an empty level. That is so in HSE06 for Si5 in charge +1 and Si5 in charge 0.", "No value is given where the hole pulls an empty level under the filled ones, and draws electrons into it, which sudden photoemission need not do. That is so in r²SCAN and PBEsol for Si5 in charge +1 and Si5 in charge 0, and in PBEsol for O218 in charge +1.", "A hole and its periodic images can pull an empty level under the filled ones, and the lowest state then has electrons in that level, which sudden photoemission need not put there. Where that happened or was likely, or the run didn't settle, the value is instead that of the state which direct minimisation reaches from the ground state's orbitals, with no empty bands, of which VASP warns. That is so in r²SCAN for O218 in charge +1."], "conventions": "A shift is positive where the binding energy is higher, and counts from a layer's mean line in the clean stack: Si 2p from that of the Si and O 1s from that of the amorphous SiO₂. A mean line is that of the layer's regular inner atoms, with their mean initial state and the mean screening of up to three of them. A shift's initial-state part is that of the core's Kohn–Sham level in the ground state, and its final-state part is the rest, which comes from how the hole is screened. Each binding energy is calculated as a difference from the same line in a gas, and put on an absolute scale by the measured Si 2p at 107.3 eV in SiH₄ (as given in Ozaki, arXiv:1607.05544, 2016) and O 1s at 539.9 eV in H₂O (as given in Huang, J. Chem. Theory Comput., 20, 7990, 2024). A shift uses no measured value. The valence edge of Si is its bulk's, at the layer's middle in the clean stack, in each functional's own bands, and a crystal's includes spin–orbit coupling. Its distance from this cell's last filled level is our DFT code's, with r²SCAN's for PBEsol. A measurement from the Fermi level is higher by that level's height over the edge. An IAO charge is an atom's charge in our DFT code's intrinsic atomic orbitals, in HSE06, without the hole. Atoms keep their numbers in the clean stack. A depth counts from the plane that divides two layers, which an interface's own atoms can lie on either side of. Both interfaces are Si(111) under SiO₂. Added atoms follow the last. A change is an atom's binding energy with the defect, less its own in the clean stack. Places in Å count from the defect's centre, with z across the layers. A size check is what a cell of twice the area, relaxed again, would add to a line's initial-state part, going by the potential at that atom in our DFT code's HSE06. The values don't include it.", "mean_lines_of_the_clean_stack": [{"line": "Si 2p", "layer": "Si", "inner_atoms": 96, "of_which_a_hole_counts_in_the_mean": 1, "shift_eV": "the zero", "Si 2p binding energy from the valence edge of Si, eV": {"HSE06": 99.15, "r²SCAN": 99.3, "PBEsol": 99.62}, "standard_deviation_of_their_initial_state_shifts_in_PBEsol_eV": 0.06, "slope_of_the_layer's_initial_state_shifts_along_z_in_PBEsol_eV_per_nm": 0.0, "part of the line that is screening by the other layers, in the continuum model, eV": 0.03}, {"line": "Si 2p", "layer": "amorphous SiO₂", "inner_atoms": 20, "of_which_a_hole_counts_in_the_mean": 3, "shift_eV": {"HSE06": 3.85, "r²SCAN": 3.96, "PBEsol": 3.58}, "Si 2p binding energy from the valence edge of Si, eV": {"HSE06": 103.0, "r²SCAN": 103.26, "PBEsol": 103.21}, "standard_deviation_of_their_initial_state_shifts_in_PBEsol_eV": 0.15, "slope_of_the_layer's_initial_state_shifts_along_z_in_PBEsol_eV_per_nm": 0.16, "part of the line that is screening by the other layers, in the continuum model, eV": -0.21}, {"line": "O 1s", "layer": "amorphous SiO₂", "inner_atoms": 45, "of_which_a_hole_counts_in_the_mean": 3, "shift_eV": "the zero", "O 1s binding energy from the valence edge of Si, eV": {"HSE06": 532.16, "r²SCAN": 532.48, "PBEsol": 532.66}, "standard_deviation_of_their_initial_state_shifts_in_PBEsol_eV": 0.13, "slope_of_the_layer's_initial_state_shifts_along_z_in_PBEsol_eV_per_nm": 0.16, "part of the line that is screening by the other layers, in the continuum model, eV": -0.2}], "the_same_atoms_in_the_clean_stack": [{"atom": "Si5", "place": "0.8 Å into the Si from interface 2", "bonds_angstrom": {"H149": 1.488, "Si16": 2.343, "Si14": 2.346, "Si18": 2.347}, "iao_charge": 0.11, "Si 2p shift, eV": {"HSE06": 0.05, "r²SCAN": 0.08, "PBEsol": 0.01}, "parts_of_PBEsol's_shift_eV": {"initial_state": -0.25, "final_state": 0.26}}, {"atom": "O218", "place": "0.8 Å into the amorphous SiO₂ from interface 2", "bonds_angstrom": {"Si170": 1.631, "Si2": 1.662}, "bond_angles_degrees": [139], "iao_charge": -0.9, "O 1s shift, eV": {"HSE06": -1.03, "r²SCAN": -1.04, "PBEsol": -1.05}, "parts_of_PBEsol's_shift_eV": {"initial_state": 0.12, "final_state": -1.17}}], "with_the_defect": [{"charge": "+1", "net_spin_moment_mu_B": 0, "Fermi levels at which our DFT code's HSE06 has it lowest of the charges that stayed at the defect, in eV over the valence edge of Si where that layer comes nearest, in a gap of 1.13 eV": [0.0, 0.1], "place": "1.3 Å into the Si from interface 2", "atoms_with_a_hole": [{"atom": "Si5", "which": "0.0 Å from the defect's centre", "place": "1.3 Å into the Si from interface 2", "bonds_angstrom": {"Si14": 2.309, "Si16": 2.31, "Si18": 2.315}, "bond_angles_degrees": [116, 118, 121], "iao_charge": 0.27, "size_check_eV": 0.0}, {"atom": "O218", "which": "4.1 Å from the defect's centre", "place": "0.8 Å into the amorphous SiO₂ from interface 2", "bonds_angstrom": {"Si170": 1.634, "Si2": 1.654}, "bond_angles_degrees": [141], "iao_charge": -0.9, "O 1s shift, eV": {"HSE06": -0.67, "r²SCAN": -0.72}, "change_eV": {"HSE06": 0.37, "r²SCAN": 0.32}, "size_check_eV": -0.01}], "near_atoms_angstrom": {"Si5": [0.0, 0.0, 0.0], "Si14": [1.99, -1.16, 0.1], "Si16": [-0.06, 2.29, 0.29], "Si18": [-1.96, -1.13, 0.5], "Si26": [1.91, -1.11, 2.53], "Si28": [-0.04, 2.23, 2.65], "Si30": [-1.94, -1.1, 2.81], "Si1": [-1.93, -3.22, -0.51], "Si2": [-3.77, -0.11, -0.55], "Si7": [1.93, 3.27, -0.46], "Si6": [3.86, 0.05, -0.75], "Si11": [-2.0, 3.35, -0.57], "O202": [-1.94, -2.74, -2.09], "Si8": [1.89, -3.42, -0.65], "O260": [1.83, 2.87, -2.05], "Si47": [1.93, 1.12, 3.32], "Si38": [0.02, -2.24, 3.4], "O218": [-3.46, -0.51, -2.12]}, "PBEsol's initial-state changes of the near atoms' lines, with no hole, eV": {"Si5 2p": 1.33, "Si14 2p": 0.59, "Si16 2p": 0.59, "Si18 2p": 0.57, "Si26 2p": 0.49, "Si28 2p": 0.47, "Si30 2p": 0.46, "Si1 2p": 0.38, "Si2 2p": 0.39, "Si7 2p": 0.36, "Si6 2p": 0.37, "Si11 2p": 0.39, "O202 1s": 0.34, "Si8 2p": 0.37, "O260 1s": 0.31, "Si47 2p": 0.32, "Si38 2p": 0.33}}, {"charge": "0", "net_spin_moment_mu_B": 1, "hirshfeld_spins_in_dft's_HSE06": {"Si5": 0.58}, "Fermi levels at which our DFT code's HSE06 has it lowest of the charges that stayed at the defect, in eV over the valence edge of Si where that layer comes nearest, in a gap of 1.13 eV": [0.1, 0.95], "place": "0.9 Å into the Si from interface 2", "atoms_with_a_hole": [{"atom": "Si5", "which": "0.0 Å from the defect's centre", "place": "0.9 Å into the Si from interface 2", "bonds_angstrom": {"Si16": 2.329, "Si18": 2.331, "Si14": 2.332}, "bond_angles_degrees": [109, 112, 114], "iao_charge": -0.01, "size_check_eV": 0.0}, {"atom": "O218", "which": "3.9 Å from the defect's centre", "place": "0.8 Å into the amorphous SiO₂ from interface 2", "bonds_angstrom": {"Si170": 1.631, "Si2": 1.661}, "bond_angles_degrees": [140], "iao_charge": -0.9, "O 1s shift, eV": {"HSE06": -1.05, "r²SCAN": -1.06, "PBEsol": -1.07}, "parts_of_PBEsol's_shift_eV": {"initial_state": 0.11, "final_state": -1.18}, "change_eV": {"HSE06": -0.02, "r²SCAN": -0.02, "PBEsol": -0.03}, "parts_of_PBEsol's_change_eV": {"initial_state": -0.02, "final_state": -0.01}, "size_check_eV": 0.0}], "near_atoms_angstrom": {"Si5": [0.0, 0.0, 0.0], "Si16": [-0.02, 2.23, 0.68], "Si18": [-1.86, -1.09, 0.88], "Si14": [1.98, -1.13, 0.5], "Si26": [1.97, -1.12, 2.89], "Si1": [-1.9, -3.2, -0.1], "Si2": [-3.72, -0.14, -0.13], "Si28": [0.0, 2.23, 3.01], "O202": [-1.92, -2.76, -1.69], "Si7": [1.94, 3.26, -0.05], "O260": [1.87, 2.89, -1.65], "Si30": [-1.89, -1.11, 3.17], "Si11": [-1.93, 3.34, -0.16], "Si6": [3.87, 0.03, -0.34], "O218": [-3.45, -0.53, -1.73], "Si8": [1.93, -3.39, -0.24], "Si170": [-2.73, -1.69, -2.61]}, "PBEsol's initial-state changes of the near atoms' lines, with no hole, eV": {"Si5 2p": 0.15, "Si16 2p": 0.04, "Si18 2p": 0.02, "Si14 2p": 0.04, "Si26 2p": 0.02, "Si1 2p": -0.01, "Si2 2p": -0.01, "Si28 2p": 0.02, "O202 1s": -0.01, "Si7 2p": 0.0, "O260 1s": -0.01, "Si30 2p": 0.01, "Si11 2p": 0.0, "Si6 2p": 0.0, "O218 1s": -0.02, "Si8 2p": 0.0, "Si170 2p": -0.02}}, {"charge": "−1", "net_spin_moment_mu_B": 0, "Fermi levels at which our DFT code's HSE06 has it lowest of the charges that stayed at the defect, in eV over the valence edge of Si where that layer comes nearest, in a gap of 1.13 eV": [0.95, 1.13], "place": "0.4 Å into the Si from interface 2", "atoms_with_a_hole": [{"atom": "Si5", "which": "0.0 Å from the defect's centre", "place": "0.4 Å into the Si from interface 2", "bonds_angstrom": {"Si16": 2.364, "Si14": 2.367, "Si18": 2.369}, "bond_angles_degrees": [98, 100, 102], "iao_charge": -0.28, "Si 2p shift, eV": {"HSE06": -1.48, "r²SCAN": -1.44, "PBEsol": -1.29}, "parts_of_PBEsol's_shift_eV": {"initial_state": -1.32, "final_state": 0.03}, "change_eV": {"HSE06": -1.53, "r²SCAN": -1.52, "PBEsol": -1.3}, "parts_of_PBEsol's_change_eV": {"initial_state": -1.07, "final_state": -0.23}, "size_check_eV": 0.01}, {"atom": "O218", "which": "3.7 Å from the defect's centre", "place": "0.8 Å into the amorphous SiO₂ from interface 2", "bonds_angstrom": {"Si170": 1.628, "Si2": 1.667}, "bond_angles_degrees": [138], "iao_charge": -0.9, "O 1s shift, eV": {"HSE06": -1.51, "r²SCAN": -1.5, "PBEsol": -1.45}, "parts_of_PBEsol's_shift_eV": {"initial_state": -0.28, "final_state": -1.17}, "change_eV": {"HSE06": -0.48, "r²SCAN": -0.46, "PBEsol": -0.41}, "parts_of_PBEsol's_change_eV": {"initial_state": -0.4, "final_state": -0.01}, "size_check_eV": 0.01}], "near_atoms_angstrom": {"Si5": [0.0, 0.0, 0.0], "Si16": [0.01, 2.09, 1.11], "Si14": [1.89, -1.07, 0.94], "Si18": [-1.71, -1.02, 1.28], "O202": [-1.92, -2.8, -1.24], "O260": [1.9, 2.91, -1.17], "Si2": [-3.67, -0.17, 0.34], "Si1": [-1.87, -3.17, 0.38], "O218": [-3.45, -0.55, -1.26], "Si7": [1.94, 3.23, 0.44], "Si11": [-1.86, 3.31, 0.32], "O196": [-1.78, -1.02, -3.26], "Si170": [-2.72, -1.71, -2.14], "Si6": [3.87, 0.0, 0.15], "O209": [0.39, 0.37, -3.84], "Si8": [1.95, -3.35, 0.24], "O236": [0.5, -2.23, -3.15]}, "PBEsol's initial-state changes of the near atoms' lines, with no hole, eV": {"Si5 2p": -1.07, "Si16 2p": -0.49, "Si14 2p": -0.51, "Si18 2p": -0.49, "O202 1s": -0.41, "O260 1s": -0.36, "Si2 2p": -0.4, "Si1 2p": -0.41, "O218 1s": -0.4, "Si7 2p": -0.38, "Si11 2p": -0.39, "O196 1s": -0.38, "Si170 2p": -0.38, "Si6 2p": -0.38, "O209 1s": -0.34, "Si8 2p": -0.39, "O236 1s": -0.35}}], "agreement_of_the_functionals_on_the_changes": {"margin": 0.1, "all methods": {"on_each_atom's_sign": {"agree": 3, "disagree": 0, "too_close_to_tell": 1}, "on_each_pair's_order": {"agree": 6, "disagree": 0}}, "r²SCAN against HSE06": {"on_each_atom's_sign": {"agree": 3, "disagree": 0, "too_close_to_tell": 1}, "on_each_pair's_order": {"agree": 6, "disagree": 0}, "mean_difference": -0.005, "mean_absolute_difference_as_percent_of_the_mean_size": 3.3, "mean_absolute_difference_in_changes_between_atoms_as_percent_of_their_mean_size": 3.6}, "PBEsol against HSE06": {"on_each_atom's_sign": {"agree": 2, "disagree": 0, "too_close_to_tell": 1}, "on_each_pair's_order": {"agree": 3, "disagree": 0}, "mean_difference": 0.0967, "mean_absolute_difference_as_percent_of_the_mean_size": 15.3, "mean_absolute_difference_in_changes_between_atoms_as_percent_of_their_mean_size": 15.9}}, "median minutes for one hole on 32 CPUs, with each functional starting from the last one's orbitals": {"PBEsol": 4.6, "r²SCAN": 5.6, "HSE06": 21.6}, "run_times": ["single points of the ground state in VASP, in PBEsol, then r²SCAN, then HSE06, 4 runs (272 to 273 atoms): 2,841 to 5,541 s each on 32 vCPUs (AMD EPYC, Intel Xeon).", "single points with a core hole in VASP, in PBEsol, then r²SCAN, then HSE06, 13 runs (272 to 273 atoms): 1,418 to 5,138 s each on 32 vCPUs (AMD EPYC, Intel Xeon).", "single points with a core hole in VASP, in PBEsol, then r²SCAN, 2 runs (272 atoms): 1,040 to 1,721 s each on 32 vCPUs (AMD EPYC, Intel Xeon).", "single points with a core hole and no empty bands in VASP, from PBEsol's ground state, in PBEsol, then r²SCAN (272 atoms): 886 s on 32 vCPUs (AMD EPYC)."]}